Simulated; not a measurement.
{"reaction": "Rh(allyl)(C2H4)2 → Rh(allyl)(C2H4) + C2H4", "what": "Loss of C2H4 from (allyl)bis(ethylene)rhodium as a neutral molecule, in the gas", "ligands": {"allyl": "allyl", "C2H4": "ethylene"}, "about": "Each species is calculated as one uncharged molecule in vacuum, in its lowest form found, whatever its form in a real solid, liquid or vapour. Molecules are chosen to fill series, and some have never been made.", "series": ["Loss of C2H4 from Rh(C2H4)2Z as a neutral molecule, in the gas"], "method": {"program": "The DFT code, in Gaussian basis sets, with all electrons and scalar relativity (X2C).", "structures": "Shapes, conformers and spins were searched with the learned potential OrbMol-v2. The lowest few of each spin were then relaxed in PBE0-D3(BJ), which also gave the harmonic vibrations. That used x2c-TZVPPall on C and H, and the energies' basis on other atoms.", "energies": "Single points on those structures, each with a search for lower electronic states, in x2c-TZVPPall (quadruple zeta from K on) with added diffuse functions, and with no counterpoise correction. Open shells are unrestricted, and so is a singlet where that lowers it. Each species has the spin that is lowest in ωB97M-V, which is the main method. ωB97M(2) is a double hybrid. Its second-order term can fail badly for a partly filled d shell, above all in the first row.", "CCSD(T)": "On restricted Hartree–Fock orbitals, in x2c-TZVPPall, plus MP2's change on going to x2c-QZVPPall with added diffuse functions. Hf to Hg instead have cc-pwCVTZ-PP and cc-pwCVQZ-PP, with core potentials. The valence is correlated, with any shells just under it, and the rest is frozen. It isn't extrapolated to a complete basis.", "thermal_terms": "An ideal gas at 1 bar, of rigid rotors with PBE0-D3(BJ)'s unscaled harmonic vibrations. The entropy of modes under about 100 cm⁻¹ is damped by Grimme's formula. Only one conformer counts, so entropies and free energies of floppy molecules are rough. All the methods share these terms, and the spin–orbit shift.", "charges_and_bond_orders": "Intrinsic charges and spin populations come from the DFT code's own form of intrinsic atomic orbitals, and bond orders are Wiberg–Mayer indices in similar orbitals.", "spin_orbit_coupling": "Its shift is that of self-consistent two-component PBE0, in a triple-zeta basis with spin–orbit core potentials on heavy atoms. A light degenerate radical has its first-order lowering instead, and a free F, Cl or Br atom has its hydride's shift plus that lowering (an atom's from the DFT code's built-in PBE atom)."}, "check_against_measurements": "This reaction counts as unchecked, as the check had too few cases like it. On 25 measured binding enthalpies of neutral ligands (mostly CO on transition metals, and amines and ethers on group 13), ωB97M-V is off by a mean of 13 kJ/mol (12%), and misses the marks that were set beforehand.", "check_of_the_search": "Of 139 random reactions that were searched again, with 2.5 times the effort and other random starts, 0 of 263 species and 2 of 32 saddles came out over 4 kJ/mol lower. The largest fall in a barrier was 41 kJ/mol (13%). The reaction enthalpies moved by a mean of 0.1 kJ/mol (0.04%). That leaves out 1 whose repeat hadn't ended.", "products_less_reactants": {"enthalpy_at_298_K_kJ_per_mol": {"ωB97M-V": 120.1, "PBE0-D3(BJ)": 127.5, "r²SCAN-D4": 135.5, "ωB97M(2)": 139.0, "CCSD(T)": 129.9}, "agreement": "The 5 values agree on its sign. They span 19 kJ/mol, or 16% of ωB97M-V's.", "its_parts_kJ_per_mol": {"ωB97M-V electronic energy": 129.2, "spin–orbit shift": -0.2, "PBE0-D3(BJ) zero-point energy": -12.5, "heating to 298 K": 3.6}, "PBE0-D3(BJ)_entropy_at_298_K_J_per_mol_K": 172, "ωB97M-V_Gibbs_energy_at_1_bar_kJ_per_mol": {"298 K": 69, "500 K": 34, "700 K": 1}, "D3(BJ)_dispersion's_part_of_PBE0's_value_kJ_per_mol": 16.0}, "the_broken_bond_in_PBE0-D3(BJ)": {"ligand": "C2H4", "binds": "by 2 of its 2 possible donor atoms", "distances_Å": {"Rh–C": [2.144, 2.167]}, "sum_of_those_bonds'_orders": 0.86, "ligand's_intrinsic_charge_e": -0.18, "ligand's_Bader_charge_e": -0.13, "electronic_energy_to_part_the_unrelaxed_fragments_kJ_per_mol": 195, "their_relaxation_afterwards_kJ_per_mol": {"the rest": -27, "the ligand": -30}}, "ceilings_on_the_rate": {"method": "A rough ceiling, as no path was searched: the equilibrium constant, times the rate at which the two products would rejoin if every collision of hard spheres 5 Å across did so, and at most kT/h. A barrier to rejoining, a change of spin or the need to line up makes the real rate lower, perhaps by powers of ten. It's the forward rate alone, in the high-pressure limit, so a small molecule at a reactor's pressure can be far slower, and a surface far faster. The rates aren't checked against measurements, and an error of 10 kJ/mol changes one 8-fold at 300 °C. The methods share their entropies, whose error can be tenfold too, and isn't in the spread.", "200 °C": {"log10_of_the_rate_per_s": {"ωB97M-V": 5.6, "PBE0-D3(BJ)": 4.8, "r²SCAN-D4": 3.9, "ωB97M(2)": 3.5, "CCSD(T)": 4.5}, "spread_across_methods_in_powers_of_ten": 2.1, "in_ωB97M-V": {"set_by": "the products' parting", "ΔH_kJ_per_mol": 118, "log10_of_the_prefactor_of_exp(−ΔH/RT)_per_s": 18.7}}, "300 °C": {"log10_of_the_rate_per_s": {"ωB97M-V": 7.9, "PBE0-D3(BJ)": 7.2, "r²SCAN-D4": 6.4, "ωB97M(2)": 6.1, "CCSD(T)": 7.0}, "spread_across_methods_in_powers_of_ten": 1.7, "in_ωB97M-V": {"set_by": "the products' parting", "ΔH_kJ_per_mol": 117, "log10_of_the_prefactor_of_exp(−ΔH/RT)_per_s": 18.5}}, "400 °C": {"log10_of_the_rate_per_s": {"ωB97M-V": 9.4, "PBE0-D3(BJ)": 8.8, "r²SCAN-D4": 8.2, "ωB97M(2)": 7.9, "CCSD(T)": 8.6}, "spread_across_methods_in_powers_of_ten": 1.5, "in_ωB97M-V": {"set_by": "the products' parting", "ΔH_kJ_per_mol": 116, "log10_of_the_prefactor_of_exp(−ΔH/RT)_per_s": 18.4}}}, "species": [{"species": "Rh(allyl)(C2H4)2", "name": "(allyl)bis(ethylene)rhodium", "formula": "C7H13Rh", "spin": "singlet", "spins_tried": ["singlet", "triplet"], "starts_relaxed": {"by the learned potential": 38, "by DFT, until clearly higher": 5}, "in_PBE0-D3(BJ)": {"bonds_to_the_centre": [{"ligand": "allyl", "count": 1, "binds": "by 3 of its 3 possible donor atoms", "distances_Å": {"Rh–C": [2.133, 2.145, 2.169]}, "sum_of_those_bonds'_orders": 1.21, "ligand's_intrinsic_charge_e": -0.23}, {"ligand": "C2H4", "count": 1, "binds": "by 2 of its 2 possible donor atoms", "distances_Å": {"Rh–C": [2.125, 2.166]}, "sum_of_those_bonds'_orders": 0.98, "ligand's_intrinsic_charge_e": -0.12}, {"ligand": "C2H4", "count": 1, "binds": "by 2 of its 2 possible donor atoms", "distances_Å": {"Rh–C": [2.144, 2.167]}, "sum_of_those_bonds'_orders": 0.86, "ligand's_intrinsic_charge_e": -0.18}], "angles_degrees": {"C2H4–Rh–C2H4": [104], "C2H4–Rh–allyl": [120, 134]}, "centre's_charge_e": {"intrinsic": 0.53, "Bader": 0.39}, "dipole_moment_D": 0.4, "highest_filled_level_eV": -5.79, "orbital_gap_eV": 5.14, "zero_point_energy_kJ_per_mol": 471.3, "entropy_at_298_K_J_per_mol_K": 408, "strongest_harmonic_infrared_bands_[cm⁻¹,km/mol]": [[363, 21], [382, 25], [1278, 29], [3133, 32], [3234, 33]], "atoms_Å": "Rh 0.000 0.000 0.000; C -0.962 1.769 -0.702; C -0.930 1.800 0.702; C 0.326 1.691 1.319; H -1.921 1.706 -1.206; H -0.173 2.252 -1.272; H -1.840 1.666 1.277; H 1.190 2.152 0.846; H 0.397 1.569 2.391; C -0.578 -1.001 -1.832; C -1.556 -1.167 -0.857; H 0.099 -1.810 -2.076; H -0.709 -0.259 -2.611; H -1.644 -2.101 -0.313; H -2.462 -0.573 -0.879; C 1.144 -1.784 0.329; C 1.336 -0.948 1.418; H 1.907 -1.849 -0.439; H 0.474 -2.634 0.393; H 0.802 -1.105 2.347; H 2.244 -0.361 1.502"}}, {"species": "Rh(allyl)(C2H4)", "name": "(allyl)(ethylene)rhodium", "formula": "C5H9Rh", "spin": "singlet", "spins_tried": ["singlet", "triplet"], "starts_relaxed": {"by the learned potential": 54, "by DFT, until clearly higher": 4}, "in_PBE0-D3(BJ)": {"bonds_to_the_centre": [{"ligand": "allyl", "count": 1, "binds": "by 3 of its 3 possible donor atoms", "distances_Å": {"Rh–C": [2.028, 2.105, 2.153]}, "sum_of_those_bonds'_orders": 1.58, "ligand's_intrinsic_charge_e": -0.19}, {"ligand": "C2H4", "count": 1, "binds": "by 2 of its 2 possible donor atoms", "distances_Å": {"Rh–C": [2.091, 2.111]}, "sum_of_those_bonds'_orders": 1.07, "ligand's_intrinsic_charge_e": -0.22}], "angles_degrees": {"C2H4–Rh–allyl": [136]}, "centre's_charge_e": {"intrinsic": 0.41, "Bader": 0.33}, "dipole_moment_D": 0.44, "highest_filled_level_eV": -5.7, "orbital_gap_eV": 4.35, "zero_point_energy_kJ_per_mol": 324.6, "entropy_at_298_K_J_per_mol_K": 361, "strongest_harmonic_infrared_bands_[cm⁻¹,km/mol]": [[371, 20], [449, 37], [1248, 51], [1537, 22], [3100, 22]], "atoms_Å": "Rh 0.000 0.000 0.000; C 1.408 1.448 -0.180; C 0.374 1.963 0.662; C -0.918 1.943 0.133; H 2.388 1.271 0.253; H 1.432 1.735 -1.231; H 0.543 2.118 1.722; H -1.775 2.151 0.763; H -1.063 2.118 -0.933; C 1.149 -1.487 0.917; C 0.984 -1.817 -0.433; H 2.090 -1.091 1.285; H 0.542 -1.973 1.677; H 0.241 -2.562 -0.713; H 1.792 -1.691 -1.144"}}, {"species": "C2H4", "name": "ethylene", "formula": "C2H4", "smiles": "C=C", "spin": "singlet"}], "run_times": ["search over shapes, conformers and spins, with the learned potential OrbMol-v2, 3 runs (6 to 21 atoms): 14 to 144 s each on 4 vCPUs (AMD EPYC).", "PBE0-D3(BJ) relaxations and vibrations, in the DFT code, 2 runs (15 to 21 atoms): 364 to 508 s each on 8 vCPUs (AMD EPYC).", "single points in four functionals, with PBE0's charges and bond orders, in the DFT code, 2 runs (15 to 21 atoms): 279 to 310 s each on 8 vCPUs (AMD EPYC).", "PBE0-D3(BJ) relaxations and vibrations, in the DFT code (6 atoms): 10 s on 4 vCPUs (AMD EPYC).", "single points in four functionals, with PBE0's charges and bond orders, in the DFT code (6 atoms): 17 s on 4 vCPUs (AMD EPYC).", "PBE0 single points without and with spin–orbit coupling, in the DFT code (21 atoms): 13 s on 8 vCPUs (AMD EPYC).", "CCSD(T) in a triple-zeta basis, and MP2 in a quadruple-zeta one, in the DFT code (21 atoms): 311 s on 32 vCPUs (AMD EPYC).", "PBE0 single points without and with spin–orbit coupling, in the DFT code, 2 runs (6 to 15 atoms): 3 to 19 s each on 4 vCPUs (AMD EPYC).", "CCSD(T) in a triple-zeta basis, and MP2 in a quadruple-zeta one, in the DFT code (15 atoms): 155 s on 16 vCPUs (AMD EPYC).", "CCSD(T) in a triple-zeta basis, and MP2 in a quadruple-zeta one, in the DFT code (6 atoms): 5 s on 4 vCPUs (AMD EPYC).", "PBE0-D3(BJ) single points of the two unrelaxed fragments, in the DFT code (15 atoms): 18 s on 8 vCPUs (AMD EPYC)."]}